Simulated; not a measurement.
{"formula": "WCoNi2", "space_group": "I-4m2", "property": "plasma frequency and Fermi velocity", "method": {"name": "r²SCAN", "program": "The DFT code and BoltzTraP2 26.3.1", "known_error": "In our tests on 28 metals, its plasma frequencies missed the measured ones by 13% in the median and were mostly too high, most of all in the magnets Fe and FeSn, at 1.7 and 2.6 times the measured."}, "notes": ["BoltzTraP2 interpolated the bands from 216 irreducible k-points. The sums over the Fermi surface are at 300 K, without spin–orbit coupling. The plasma frequency is Drude's, unscreened. All electrons are taken to have one mean free path λ, which isn't calculated. Correlations that make electrons heavier are left out.", "These are the figures of the magnetic order that is given, and can change much with that order.", "The remaining notes are on the crystal's structure and ground state.", "r²SCAN puts the magnetic metals Cr, Fe and Co too low in energy beside many of their compounds, so one that has been made can seem unstable, most of all where that element is among its competing phases.", "r²SCAN can give a metal moments that are too large, or that the real one lacks, and can choose the wrong order."], "values": {"plasma_frequency_eV": 4.02, "rms_fermi_velocity_1e5_m_per_s": 3.41, "resistivity_times_mean_free_path_1e-16_ohm_m2": 11.5, "lowest_plasma_frequency_eV": 3.41, "highest_plasma_frequency_eV": 4.29, "resistivity_times_mean_free_path_along_best_axis_1e-16_ohm_m2": 10.3, "resistivity_times_mean_free_path_along_worst_axis_1e-16_ohm_m2": 15.1}, "structure": {"cell": {"a": 3.594, "c": 7.171}, "sites": [["W", "2a", 0, 0, 0], ["Co", "2c", 0, 0.5, 0.25], ["Ni", "2b", 0, 0, 0.5], ["Ni", "2d", 0, 0.5, 0.75]], "relaxed_in": "r²SCAN", "starting_structure": "a calculated one from the Alexandria database"}, "ground_state": {"method": "r²SCAN", "program": "dft", "energy_above_hull_meV_per_atom": 61, "magnetic_order": "antiferromagnetic"}, "notes_on_the_results": {"notes": ["The plasma frequency is 4.29 eV in the ab plane and 3.41 along c, with a root mean square of 4.02. On their own k-mesh, these sums have 0.61 states per eV and atom at the Fermi level.", "The resistivity times λ is 10.3 × 10⁻¹⁶ Ω m² in the ab plane and 15.1 along c, with a harmonic mean of 11.5."]}, "run_times": {"this_property": ["r²SCAN single point with band energies, 3 runs (8 atoms, 968 k-points, spin-polarised): from 19 s (bands at 90 k-points) to 23 s (bands at 320 k-points) on 16 vCPUs (AMD EPYC), summing to 65 s.", "BoltzTraP2, band interpolation and Boltzmann transport, 2 runs (8 atoms, 14 bands): 6 s (90 irreducible k-points) and 6 s (216 irreducible k-points) on 4 vCPUs (AMD EPYC).", "Together these used 18 vCPU-minutes."]}}